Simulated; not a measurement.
{"formula": "Cs3Tl(SO4)2", "space_group": "P-3m1", "property": "orbital make-up of the electronic states", "method": {"name": "r²SCAN, with Löwdin's projections of the states", "program": "our DFT code", "known_error": "In our tests on 61 crystals, our DFT code and VASP agreed within 0.05 eV on a centre and 1 point on a share nine times in ten, but another choice of orbitals often changes a share by 10 to 60% of itself, and typically moves a centre by 0.1 eV, or by 0.3 for an early metal's d and 0.7 for a metal's p."}, "notes": ["Our DFT code projects the states on free atoms' orbitals, made orthogonal by Löwdin's method, and our own script averages over energy, so counts and shares are approximate.", "A shell's centre is the mean energy of the middle 80% of its filled states, over all its element's atoms, and its marks are the means around their 10% and 90% points. Its count includes its share of the bonds, so a formally empty shell has one too.", "What a shell has below the lowest energy that is counted, as in the 2s bands of N, O and F, is left out, so its count can be short.", "Energies are from the valence-band top, and states are counted down to −12 eV, or −17 for Cs 5p and Tl 6s. A shell may have gaps between its marks, so its centre is a mean and needn't be a level. Weight in a distant band can pull a mark far out, and the centre too.", "The shares of the highest filled and the lowest empty state are means over any states that are degenerate with them. Those within 0.3 eV can differ, since a flatter band nearby can outweigh that state.", "The rest of the states lies in shells that aren't named, such as most elements' outer s, or in no orbital, as between the atoms. Most metals' empty p shells aren't projected on, so their neighbours' counts and shares take in part of that weight.", "The empty d shell of Cs isn't projected on, so the other atoms' shares take in part of that weight.", "These states are calculated without spin–orbit coupling, which would split Cs 5p and Tl 6p.", "The remaining notes are on the crystal's structure and ground state.", "The gap in r²SCAN is typically 20 to 30% too narrow, by our tests.", "With spin–orbit coupling a gap in r²SCAN is usually too narrow, so it needn't be nearer the real one than the gap without."], "structure": {"cell": {"a": 6.299, "c": 8.14}, "sites": [["Cs", "1a", 0, 0, 0], ["Cs", "2d", "1/3", "2/3", 0.316], ["Tl", "1b", 0, 0, 0.5], ["S", "2d", "1/3", "2/3", 0.7714], ["O", "2d", "1/3", "2/3", 0.9516], ["O", "6i", 0.205, 0.795, 0.7075]], "relaxed_in": "r²SCAN", "starting_structure": "a calculated one, made by putting other elements into a structure from the Materials Project or the Crystallography Open Database and relaxing it with the learned potential PET-OMat"}, "values": {"filled_shells": {"Cs 5p": {"electrons_per_atom": 5.9, "centre_eV": -6.28, "lower_mark_eV": -6.8, "upper_mark_eV": -5.2}, "Tl 6s": {"electrons_per_atom": 1.9, "centre_eV": -2.48, "lower_mark_eV": -6.0, "upper_mark_eV": -1.0}, "Tl 6p": {"electrons_per_atom": 0.5, "centre_eV": -5.15, "lower_mark_eV": -8.1, "upper_mark_eV": -1.3}, "S 3p": {"electrons_per_atom": 1.2, "centre_eV": -5.68, "lower_mark_eV": -6.6, "upper_mark_eV": -3.6}, "O 2p": {"electrons_per_atom": 5.0, "centre_eV": -2.42, "lower_mark_eV": -6.4, "upper_mark_eV": -0.2}}, "shares_within_0.3_eV_of_the_valence_band_top_percent": {"O 2p": 97, "Tl 6s": 1, "the rest": 1}, "shares_within_0.3_eV_of_the_conduction_band_bottom_percent": {"Tl 6p": 69, "O 2p": 2, "S 3p": 2, "the rest": 26}, "shares_of_the_highest_filled_state_percent": {"O 2p": 90, "Tl 6s": 8, "the rest": 2}, "shares_of_the_lowest_empty_state_percent": {"Tl 6p": 69, "S 3p": 2, "O 2p": 1, "the rest": 28}}, "ground_state": {"method": "r²SCAN", "program": "our DFT code", "energy_above_hull_meV_per_atom": 20, "magnetic_order": "none"}, "notes_on_the_results": {"notes": ["The highest energy at which Cs 5p holds most of the states is −5.97 eV, with no empty range between that and the next filled states."]}, "run_times": {"this_property": ["Our DFT code, r²SCAN single point with density of states (14 atoms, 75 k-points, 700-point k-mesh for the density of states): 18 s on 16 vCPUs (Intel Xeon)."]}}